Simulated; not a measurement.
{"formula": "CrUSe3", "space_group": "Pnma", "property": "plasma frequency and Fermi velocity", "method": {"name": "r²SCAN", "program": "The DFT code and BoltzTraP2 26.3.1", "known_error": "In our tests on 28 metals, its plasma frequencies missed the measured ones by 13% in the median and were mostly too high, most of all in the magnets Fe and FeSn, at 1.7 and 2.6 times the measured."}, "notes": ["BoltzTraP2 interpolated the bands from 560 irreducible k-points. The sums over the Fermi surface are at 300 K, without spin–orbit coupling. The plasma frequency is Drude's, unscreened. All electrons are taken to have one mean free path λ, which isn't calculated. Correlations that make electrons heavier are left out.", "In reality an actinide's 5f bands are much changed by spin–orbit coupling and by correlation, which are left out, so these figures are only a rough guide wherever those bands reach the Fermi level.", "These are the figures of the magnetic order that is given, and can change much with that order.", "The remaining notes are on the crystal's structure and ground state.", "A partly filled 5f shell has several states in r²SCAN, and a calculation can end in one that is up to 0.1 eV per atom above the lowest, with another gap and another ranking of the magnetic orders.", "The ground state's moments on uranium are the spins alone, without the orbital moments that spin–orbit coupling brings. The real moments on uranium, and their order, may be quite different, or they may vanish.", "r²SCAN puts the filled 5f levels of uranium too high and the empty ones too low, which can close a gap, and then makes its magnetic order unreliable.", "Without a U, r²SCAN can turn an insulating sulfide or selenide with moments into a metal, as r²SCAN did GaV₄S₈ in our tests, though most such metals had no gap in HSE06 either.", "r²SCAN can give a metal moments that are too large, or that the real one lacks, and can choose the wrong order."], "values": {"plasma_frequency_eV": 0.84, "rms_fermi_velocity_1e5_m_per_s": 1.16, "resistivity_times_mean_free_path_1e-16_ohm_m2": 87.9, "lowest_plasma_frequency_eV": 0.74, "highest_plasma_frequency_eV": 0.98, "resistivity_times_mean_free_path_along_best_axis_1e-16_ohm_m2": 70.0, "resistivity_times_mean_free_path_along_worst_axis_1e-16_ohm_m2": 106, "spin_polarisation_of_current_percent": 100}, "structure": {"cell": {"a": 7.429, "b": 9.467, "c": 6.463}, "sites": [["Cr", "4a", 0, 0, 0], ["U", "4c", 0.114, 0.25, 0.4439], ["Se", "4c", 0.4624, 0.25, 0.637], ["Se", "8d", 0.1799, 0.5563, 0.6661]], "relaxed_in": "r²SCAN", "starting_structure": "a calculated one from the Materials Project"}, "ground_state": {"method": "r²SCAN", "program": "dft", "energy_above_hull_meV_per_atom": 0, "magnetic_order": "ferromagnetic"}, "notes_on_the_results": {"notes": ["The plasma frequency is 0.98 eV along a, 0.78 along b and 0.74 along c, with a root mean square of 0.84.", "The resistivity times λ is 70.0 × 10⁻¹⁶ Ω m² along a, 95.9 along b and 106 along c, with a harmonic mean of 87.9.", "The mean plasma frequency is 0.84 eV for the majority spin and 0.00 eV for the minority spin, which add in squares. In these sums the two spins have 0.46 and 0.00 states per eV and atom. With one relaxation time, the current's spin polarisation is 100%, in favour of the majority spin."]}, "run_times": {"this_property": ["r²SCAN single point with band energies, 8 runs (20 atoms, 200 k-points, spin-polarised): from 2.6 min (bands at 39 k-points) to 15 min (bands at 280 k-points) on 16 vCPUs (AMD EPYC), summing to 53 min.", "BoltzTraP2, band interpolation and Boltzmann transport, 4 runs (20 atoms, 14 bands): from 3 s (39 irreducible k-points) to 5 s (560 irreducible k-points) on 4 vCPUs (AMD EPYC), summing to 15 s.", "Together these used 14 vCPU-hours."]}}